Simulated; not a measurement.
{"formula": "SrPdZnGe2", "space_group": "I-4m2", "property": "Bader charges", "method": {"name": "r²SCAN, with Bader's analysis of the density", "program": "our DFT code", "known_error": "In our tests on over 100 crystals, our DFT code's and VASP's mean charges of an element differed by 0.01 e in the median, and by about 0.3 e at most, in perchlorates, where our DFT code's match a calculation with all the electrons."}, "notes": ["A Bader charge is not an oxidation state: in a salt it's usually smaller, and in an alloy it also counts how the atoms share the space.", "Our own script averages the atoms' charges, and gives any maximum of the density on a bond between two like atoms of a non-metal or metalloid to those atoms.", "Electrons between the atoms, as in an electride, count as an atom's unless the density has a maximum there."], "values": {"mean_charges_e": {"Sr": 1.38, "Pd": -0.63, "Zn": 0.2, "Ge": -0.48}, "mean_basin_volumes_Å3": {"Sr": 18.3, "Pd": 21.4, "Zn": 15.6, "Ge": 21.8}}, "structure": {"cell": {"a": 4.319, "c": 10.603}, "sites": [["Sr", "2a", 0, 0, 0], ["Pd", "2c", 0, 0.5, 0.25], ["Zn", "2d", 0, 0.5, 0.75], ["Ge", "4e", 0, 0, 0.3793]], "relaxed_in": "r²SCAN", "starting_structure": "a calculated one from the Open Quantum Materials Database"}, "ground_state": {"method": "r²SCAN", "program": "our DFT code", "energy_above_hull_meV_per_atom": 0, "magnetic_order": "none"}, "run_times": {"this_property": ["Our DFT code, r²SCAN single point with Bader charges (5 atoms, 864 k-points): 17 s on 4 vCPUs (AMD EPYC)."]}}